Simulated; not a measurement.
{"formula": "Na2Ca3PuO6", "space_group": "C2/m", "property": "band gap", "method": {"name": "HSE06, without phonons or spin–orbit coupling", "program": "dft", "known_error": "We have no test on such magnets, and in our tests on four magnetic dioxides of actinides HSE06 missed the measured gap by 0.3 eV on average."}, "notes": ["Whether the gap is direct is judged in the zone of the magnetic cell, which is twice as large as the crystal's primitive cell and folds its bands.", "Spin–orbit coupling, which is left out, splits a partly filled f shell, and may change this gap markedly.", "The remaining notes are on the crystal's structure and ground state.", "A partly filled 5f shell has several states in r²SCAN, and a calculation can end in one that is up to 0.1 eV per atom above the lowest, with another gap and another ranking of the magnetic orders.", "r²SCAN puts the filled 5f levels of plutonium too high and the empty ones too low, so the real gap may be much wider than r²SCAN's, as it was by 1.5 to 2 eV in our tests of three dioxides.", "r²SCAN can choose the wrong magnetic order, or give one to a crystal that really has none."], "caution": "The crystal's structure or ground state is in some doubt; see the notes after the results.", "structure": {"cell": {"a": 5.87, "b": 10.125, "c": 5.851, "beta": 109.44}, "sites": [["Na", "4g", 0, 0.1658, 0], ["Ca", "2c", 0, 0, 0.5], ["Ca", "4h", 0, 0.327, 0.5], ["Pu", "2b", 0, 0.5, 0], ["O", "4i", 0.28, 0, 0.2483], ["O", "8j", 0.2394, 0.346, 0.2553]], "relaxed_in": "r²SCAN", "starting_structure": "a calculated one from the Alexandria database"}, "values": {"band_gap_eV": 3.47, "gap_type": "indirect", "least_direct_gap_eV": 3.57, "band_gap_with_spin_orbit_eV": null}, "ground_state": {"method": "r²SCAN", "program": "dft", "energy_above_hull_meV_per_atom": 1, "band_gap_eV": 1.23, "band_gap_with_spin_orbit_eV": 1.22, "magnetic_order": "antiferromagnetic", "kind_of_order_is_decided_in_this_method": false}, "notes_on_the_results": {"notes": ["HSE06 with spin–orbit coupling isn't set up here for magnets. The change that the coupling makes in r²SCAN would leave a gap of 3.46 eV, but what it does to this partly filled shell there needn't hold in HSE06.", "The remaining notes are on the crystal's structure and ground state.", "The ground state's moments on plutonium are the spins alone, without the orbital moments that spin–orbit coupling brings. The real moments on plutonium, and their order, may be quite different, or they may vanish.", "The magnetic order is undecided, since the lowest states are too close to rank with confidence.", "The gap depends on the order: in r²SCAN and on the same k-points, another state, with a net moment of 4.0 μB per formula unit, has a gap that is 0.10 eV narrower."]}, "run_times": {"this_property": ["HSE06 single point with band energies, 2 runs (24 atoms, 18 k-points, bands at 6 k-points, spin-polarised): 7.9 to 9.3 min each on 16 vCPUs (Intel Xeon).", "PBEsol+U single point, 2 runs (24 atoms, 12 k-points, spin-polarised): 24 to 33 s each on 4 vCPUs (Intel Xeon).", "PBEsol+U search for the lowest filling of the orbitals (24 atoms, 12 k-points, spin-polarised, light settings): 1.9 min on 4 vCPUs (Intel Xeon).", "Together these used 4.8 vCPU-hours."]}}